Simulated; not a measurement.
{"formula": "NaSrAs", "space_group": "P-62m", "property": "Seebeck coefficient against doping and temperature", "of": {"carriers": "electrons"}, "method": {"name": "Boltzmann equation at a constant relaxation time, on HSE06's bands with spin–orbit coupling, as our own script fitted them to its levels and r²SCAN's", "program": "The DFT code and BoltzTraP2 26.3.1", "known_error": "In our only tests with gaps over 1 eV in r²SCAN, on three oxides and TiCoSb, whose gaps reach 2.2 eV, it fell short of all 14 measured coefficients, typically by a third."}, "notes": ["BoltzTraP2 interpolated the bands from 77 k-points that symmetry leaves distinct, and misses further points near the edges by about 2 meV.", "Each mass is that of one parabolic band with as many electrons and the same conductivity or Seebeck coefficient.", "The values without an axis are for grains of all orientations side by side.", "While one sign of carrier conducts, the coefficient depends on how the relaxation time changes with energy, and not on its length. The second set of values has scattering in proportion to the density of states, which in doped crystals missed measurements by more, nearly always falling short, and sometimes had the wrong sign.", "Doping only moves the Fermi level in the static crystal's bands, which is crude at 10²¹ per cm³. Phonon drag and polarons are left out, and whether the crystal can be so doped or so heated isn't calculated.", "The remaining notes are on the crystal's structure and ground state.", "The gap in r²SCAN+rVV10 is typically 20 to 30% too narrow, by our tests."], "caution": "Some of these results are doubtful; see the notes after them.", "values": {"net_doping_per_cm3": [1e+18, 1e+19, 1e+20, 1e+21], "seebeck_coefficient_microvolt_per_K": {"300 K": [-247, -90, -29, null], "600 K": [-338, -159, -66, null], "900 K": [-403, -217, -105, null]}, "seebeck_coefficient_with_scattering_by_density_of_states_microvolt_per_K": {"300 K": [-195, -51, 11, null], "600 K": [-278, -101, 11, null], "900 K": [-330, -142, -3, null]}, "seebeck_coefficient_by_axis_microvolt_per_K": {"a": {"300 K": [-246, -89, -21, null], "600 K": [-336, -155, -51, null], "900 K": [-395, -208, -88, null]}, "c": {"300 K": [-248, -92, -40, null], "600 K": [-344, -166, -84, null], "900 K": [-416, -233, -126, null]}}, "conductivity_over_relaxation_time_1e18_per_ohm_m_s": {"300 K": [0.18, 1.7, 9.9, null], "600 K": [0.16, 1.5, 9.7, null], "900 K": [0.14, 1.3, 9.1, null]}, "conductivity_over_relaxation_time_by_axis_1e18_per_ohm_m_s": {"a": {"300 K": [0.18, 1.6, 8.4, null], "600 K": [0.16, 1.5, 8.1, null], "900 K": [0.14, 1.3, 7.6, null]}, "c": {"300 K": [0.19, 1.7, 13, null], "600 K": [0.17, 1.6, 13, null], "900 K": [0.16, 1.5, 12, null]}}, "undoped_seebeck_coefficient_microvolt_per_K": {"900 K": -673}, "undoped_seebeck_coefficient_with_scattering_by_density_of_states_microvolt_per_K": {"900 K": -863}, "undoped_seebeck_coefficient_by_axis_microvolt_per_K": {"a": {"900 K": -814}, "c": {"900 K": -471}}, "undoped_conductivity_over_relaxation_time_1e18_per_ohm_m_s": {"900 K": 0.00026}, "undoped_conductivity_over_relaxation_time_by_axis_1e18_per_ohm_m_s": {"a": {"900 K": 0.00023}, "c": {"900 K": 0.00032}}, "undoped_carriers_of_each_sign_per_cm3": {"900 K": 1600000000000000.0}, "fermi_level_above_the_conduction_band_bottom_eV": {"300 K": [0.0, 0.11, 0.39, null], "600 K": [-0.07, 0.08, 0.37, null], "900 K": [-0.17, 0.03, 0.33, null]}, "conductivity_mass_in_electron_masses": {"300 K": [0.15, 0.17, 0.28, null], "600 K": [0.17, 0.18, 0.29, null], "900 K": [0.2, 0.21, 0.31, null]}, "seebeck_mass_in_electron_masses": {"300 K": [0.14, 0.15, 0.21, null], "600 K": [0.15, 0.15, 0.24, null], "900 K": [0.16, 0.17, 0.27, null]}, "highest_power_factor_over_relaxation_time_1e10_W_per_m_K2_s": {"300 K": 1.9, "600 K": 7.3, "900 K": 16}, "doping_at_that_power_factor_per_cm3": {"300 K": 2e+20, "600 K": 2e+20, "900 K": 3e+20}, "seebeck_coefficient_at_that_power_factor_microvolt_per_K": {"300 K": -35, "600 K": -66, "900 K": -92}, "with_a_coefficient_of_at_least_100_microvolt_per_K": {"highest_power_factor_over_relaxation_time_1e10_W_per_m_K2_s": {"300 K": 1.5, "600 K": 3.9, "900 K": 12}, "doping_at_that_power_factor_per_cm3": {"300 K": 5e+18, "600 K": 1e+19, "900 K": 1e+20}, "seebeck_coefficient_at_that_power_factor_microvolt_per_K": {"300 K": -134, "600 K": -137, "900 K": -100}}, "gap_of_these_bands_eV": 1.56}, "structure": {"cell": {"a": 7.79, "c": 4.57}, "sites": [["Na", "3f", 0.2416, 0, 0], ["Sr", "3g", 0.5842, 0, 0.5], ["As", "1b", 0, 0, 0.5], ["As", "2c", "1/3", "2/3", 0]], "relaxed_in": "r²SCAN+rVV10", "starting_structure": "a measured one from the Crystallography Open Database"}, "ground_state": {"method": "r²SCAN+rVV10", "program": "dft", "energy_above_hull_meV_per_atom": 0, "magnetic_order": "none"}, "notes_on_the_results": {"notes": ["The bands are r²SCAN's, corrected by a fit to HSE06's own levels at 51 k-points. Near the edges the fit misses a point that is left out of it by about 4 meV, on average.", "The bands have a gap of 1.56 eV, against a gap of 1.47 eV in r²SCAN with spin–orbit coupling.", "Within 0.3 eV of their bottom, the conduction bands have minima at Γ (one valley).", "The undoped values hang on the gap, and the coefficient above all on the assumption that electrons and holes have the same relaxation time. At 900 K they hold only for a perfect crystal, since a real one's defects can outnumber so few carriers. At 900 K the coefficient can be tens of μV/K off, since the sums count no state over 18 kT from the Fermi level. At 300 and 600 K the gap is too wide for the sums to give them.", "A null Seebeck coefficient at one doping is where the Fermi level would lie over 0.5 eV beyond the gap, which wasn't calculated.", "The highest power factor is sought among the dopings of 10¹⁷ to 10²¹ per cm³ that give the coefficient the carriers' own sign, and leave the Fermi level within 0.5 eV of the gap. At 300, 600 and 900 K it is still rising at one of those limits. At 300, 600 and 900 K its coefficient is under 100 μV/K in size, so the carriers' own conduction of heat would leave a poor thermoelectric."]}, "run_times": {"this_property": ["r²SCAN single point, 2 runs (9 atoms): 9 s (45 k-points) and 12 s (200 k-points) on 4 vCPUs (AMD EPYC).", "r²SCAN single point with band energies, 2 runs (9 atoms, 45 k-points): 9 s (bands at 3 k-points) and 21 s (bands at 52 k-points) on 4 vCPUs (AMD EPYC).", "r²SCAN+SOC single point with band energies, 3 runs (9 atoms, 45 k-points): from 14 s (bands at 25 k-points) to 22 s (bands at 50 k-points) on 16 vCPUs (AMD EPYC), summing to 50 s.", "r²SCAN+SOC single point with band energies, 3 runs (9 atoms, 45 k-points): from 19 s (bands at 3 k-points) to 27 s (bands at 9 k-points) on 4 vCPUs (AMD EPYC), summing to 67 s.", "Gaussian-process model of a hybrid's correction to the bands, 4 runs: 1 to 2 s each on 4 vCPUs (AMD EPYC), summing to 5 s.", "HSE06+SOC single point with band energies, 3 runs (9 atoms, 36 k-points, light settings): from 3.1 min (bands at 12 k-points) to 5.5 min (bands at 18 k-points) on 16 vCPUs (AMD EPYC), summing to 13 min.", "BoltzTraP2, band interpolation and Boltzmann transport (9 atoms, 18 bands, 77 irreducible k-points): 8 s on 4 vCPUs (AMD EPYC).", "BoltzTraP2, band interpolation and search for valleys (9 atoms, 18 bands, 77 irreducible k-points): 6 s on 4 vCPUs (AMD EPYC).", "Together these used 3.8 vCPU-hours."]}}